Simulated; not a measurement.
{"formula": "NaH3Se2O6", "space_group": "P2_1/c", "property": "relaxed structure and ground state", "method": {"name": "r²SCANh", "program": "dft", "in_general": "The crystal is relaxed with density functional theory in a plane-wave PAW code, using r²SCANh, a hybrid of r²SCAN with a tenth of exact exchange, with spin. DFT starts from a learned potential's guess (PET-MAD or PET-OMat) where that lies near the starting structure, and from the starting structure too where the guess goes far. A few collinear magnetic orders are tried wherever a moment survives, and the relaxation keeps the starting symmetry unless such an order lowers it. All this is at 0 K, for perfectly ordered crystals, without zero-point energy, spin–orbit coupling, a Hubbard U or long-range dispersion forces. Here r²SCAN relaxes each crystal first and searches its magnetic orders. r²SCANh then relaxes it again on a coarser k-mesh, and its energy is corrected to the usual mesh by the change that r²SCAN shows between the two. That leaves an error of about 2 meV per atom in an insulator, and up to 20 in a metal. Where both functionals give a crystal no moments and a gap of over 0.15 eV, and r²SCAN shows that the coarser mesh displaces its structure, that is corrected in the same way.", "caveats": ["In the real crystal, each H lies in one of two places at random. Here a third of them lie midway between those places, and the rest in one of them."]}, "structure": {"cell": {"a": 5.798, "b": 4.855, "c": 11.539, "beta": 118.2}, "sites": [["Na", "2a", 0, 0, 0], ["H", "2b", 0.5, 0, 0], ["H", "4e", 0.278, 0.0422, 0.6646], ["Se", "4e", 0.3279, 0.6212, 0.832], ["O", "4e", 0.1489, 0.7089, 0.1936], ["O", "4e", 0.3315, 0.6723, 0.452], ["O", "4e", 0.3527, 0.2087, 0.6409]], "relaxed_in": "r²SCANh", "starting_structure": "a calculated one from the Materials Cloud three-dimensional crystals database, as copied in the data set Massive Atomic Diversity", "before_relaxation": {"space_group": "P2_1/c", "cell": {"a": 5.742, "b": 4.739, "c": 11.572, "beta": 118.09}, "sites": [["Na", "2a", 0, 0, 0], ["H", "2b", 0.5, 0, 0], ["H", "4e", 0.2693, 0.029, 0.672], ["Se", "4e", 0.331, 0.6072, 0.8315], ["O", "4e", 0.1386, 0.7033, 0.1956], ["O", "4e", 0.3416, 0.6914, 0.4582], ["O", "4e", 0.3522, 0.2077, 0.6484]]}}, "values": {"volume_Å3_per_atom": 11.93, "density_g_per_cm3": 3.25, "formation_energy_eV_per_atom": -1.07, "band_gap_eV": 5.66, "least_direct_gap_eV": 5.81, "magnetic_order": "none"}, "notes_on_the_results": {"notes": ["Relaxed NaH₃Se₂O₆: space group P2_1/c, 24 atoms in the primitive cell, 11.93 Å³ per atom, 3.25 g/cm³", "Neighbours: Na has 6 O (2 at 2.38, 2 at 2.39 and 2 at 2.43 Å) [NaO₆ octahedron, angles 81 to 99°]. H1 has 2 O at 1.20 Å (180° apart). H2 has 1 O at 1.01 Å, and faces 1 O at 1.55 Å (O–H···O 177°). Se has 3 O (1 at 1.66, 1 at 1.70 and 1 at 1.78 Å) [SeO₃ trigonal pyramid]. O1 has 1 H at 1.55 Å on another atom, 1 Se at 1.66 Å and 1 Na at 2.43 Å. O2 has 1 H at 1.20 Å, 1 Se at 1.70 Å and 1 Na at 2.39 Å. O3 has 1 H at 1.01 Å, 1 Se at 1.78 Å and 1 Na at 2.38 Å.", "Formation energy: −1.070 eV per atom, from bcc Na (space group Im-3m), H₂ molecules, trigonal Se (space group P3_121) and O₂ molecules.", "Magnetism: no moments.", "r²SCAN had relaxed the crystal to 11.96 Å³ per atom.", "Band gap (r²SCANh): 5.66 eV, indirect, from the zone-boundary point k = (0, 0.5, 0.5) to a point near k = (0.5, 0.21, 0). The least direct gap is 5.81 eV, at a point near k = (0.5, 0.25, 0). On this structure r²SCAN's gap is 4.84 eV, and its least direct gap is 4.98 eV. Here k is in the reciprocal axes of the conventional cell."]}, "run_times": {"this_calculation": ["The learned potential PET-MAD, first guess at the structure, which DFT may not use (24 atoms): 14 s on 4 vCPUs (AMD EPYC).", "r²SCAN single point, 2 runs (24 atoms): 6 s (12 k-points) and 12 s (36 k-points, spin-polarised) on 4 vCPUs (AMD EPYC).", "r²SCAN single point, 2 runs (24 atoms, 128 k-points): 6 s each on 16 vCPUs (AMD EPYC).", "r²SCAN relaxation (24 atoms, 36 k-points, 7 steps): 19 s on 16 vCPUs (Intel Xeon).", "r²SCANh relaxation (24 atoms, 12 k-points, 7 steps): 23 s on 16 vCPUs (AMD EPYC).", "r²SCAN single point with band energies, 2 runs (24 atoms, 36 k-points): 6 s (bands at 30 k-points) and 11 s (bands at 92 k-points) on 16 vCPUs.", "r²SCANh single point with band energies (24 atoms, 16 k-points, bands at 2 k-points): 34 s on 16 vCPUs (Intel Xeon).", "Together these used 30 vCPU-minutes."]}}